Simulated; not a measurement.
{"formula": "Zr2Pt2InBi", "space_group": "I-42d", "property": "Bader charges", "method": {"name": "r²SCAN, with Bader's analysis of the density", "program": "our DFT code", "known_error": "In our tests on over 100 crystals, our DFT code's and VASP's mean charges of an element differed by 0.01 e in the median, and by about 0.3 e at most, in perchlorates, where our DFT code's match a calculation with all the electrons."}, "notes": ["A Bader charge is not an oxidation state: in a salt it's usually smaller, and in an alloy it also counts how the atoms share the space.", "Our own script averages the atoms' charges, and gives any maximum of the density on a bond between two like atoms of a non-metal or metalloid to those atoms.", "The values leave out spin–orbit coupling.", "The remaining notes are on the crystal's structure and ground state.", "In an intermetallic compound, boride, carbide or silicide of a transition metal, the gap in r²SCAN can be too wide as well as too narrow.", "With spin–orbit coupling a gap in r²SCAN is usually too narrow, so it needn't be nearer the real one than the gap without."], "values": {"mean_charges_e": {"Zr": 1.73, "Pt": -1.82, "In": 0.26, "Bi": -0.09}, "mean_basin_volumes_Å3": {"Zr": 15.4, "Pt": 27.3, "In": 21.4, "Bi": 27.1}}, "structure": {"cell": {"a": 6.439, "c": 12.91}, "sites": [["Zr", "8c", 0, 0, 0.2448], ["Pt", "8d", 0.2449, 0.25, 0.125], ["In", "4a", 0, 0, 0], ["Bi", "4b", 0, 0, 0.5]], "relaxed_in": "r²SCAN", "starting_structure": "a calculated one from the Open Quantum Materials Database"}, "ground_state": {"method": "r²SCAN", "program": "our DFT code", "energy_above_hull_meV_per_atom": 0, "magnetic_order": "none"}, "run_times": {"this_property": ["Our DFT code, r²SCAN single point with Bader charges (12 atoms, 147 k-points): 27 s on 4 vCPUs (AMD EPYC)."]}}